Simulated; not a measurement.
{"formula": "BaNd2Mo4O16", "space_group": "C2/c", "property": "Bader charges", "method": {"name": "r²SCAN, with Bader's analysis of the density", "program": "our DFT code", "known_error": "In our tests on ten compounds of lanthanides with 4f in the core, our DFT code's charge on the lanthanide was 0.03 to 0.08 e higher than VASP's, and no other element's differed by more."}, "notes": ["Sites are numbered by element in the order of the structure's list, and are given only where an element's atoms differ by 0.05 e or more.", "A Bader charge is not an oxidation state: in a salt it's usually smaller, and in an alloy it also counts how the atoms share the space.", "Our own script averages the atoms' charges, and gives any maximum of the density on a bond between two like atoms of a non-metal or metalloid to those atoms.", "The remaining notes are on the crystal's structure and ground state.", "Nd is calculated as trivalent, with its 4f electrons held in the core, so their moment and levels are left out. Its PAW file is pslibrary's, regenerated with an added f projector that was set by agreement with VASP.", "The gap in r²SCAN is usually too narrow, but the 4f levels that are left out, above all Pr's and Tb's, can really lie inside a wide gap, and make the real one narrower still."], "values": {"mean_charges_e": {"Ba": 1.73, "Nd": 2.32, "Mo": 2.74, "O": -1.08}, "charges_of_unlike_sites_e": {"O1": -1.0, "O2": -0.91, "O3": -1.19, "O4": -1.21, "O5": -0.98, "O6": -1.08, "O7": -1.14, "O8": -1.18}, "mean_basin_volumes_Å3": {"Ba": 25.0, "Nd": 15.9, "Mo": 9.9, "O": 14.8}}, "structure": {"cell": {"a": 5.345, "b": 12.828, "c": 19.506, "beta": 91.23}, "sites": [["Ba", "4e", 0, 0.0316, 0.25], ["Nd", "8f", 0.0021, 0.1475, 0.4666], ["Mo", "8f", 0.0044, 0.2591, 0.8486], ["Mo", "8f", 0.0088, 0.4407, 0.0924], ["O", "8f", 0.1274, 0.1401, 0.8237], ["O", "8f", 0.1236, 0.4151, 0.3304], ["O", "8f", 0.1495, 0.331, 0.0471], ["O", "8f", 0.1568, 0.2416, 0.5697], ["O", "8f", 0.2094, 0.3048, 0.712], ["O", "8f", 0.2283, 0.4574, 0.605], ["O", "8f", 0.244, 0.1495, 0.137], ["O", "8f", 0.2506, 0.0175, 0.5367]], "relaxed_in": "r²SCAN", "starting_structure": "a measured one from the Crystallography Open Database"}, "ground_state": {"method": "r²SCAN", "program": "our DFT code", "energy_above_hull_meV_per_atom": 0, "magnetic_order_without_4f_moments": "none"}, "run_times": {"this_property": ["Our DFT code, r²SCAN single point with Bader charges (46 atoms, 54 k-points): 43 s on 16 vCPUs (AMD EPYC)."]}}